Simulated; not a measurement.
{"formula": "Ag2CdSiTeSe3", "space_group": "Cm", "property": "point defect", "of": {"defect": "F on Te's site"}, "method": {"name": "r²SCAN+rVV10 supercell at one k-point, searched from several starting structures in PBEsol, corrected for its size, and set against HSE06's band edges", "program": "VASP 6.6.1, with our DFT code for the band edges and the permittivity, and pydefect 0.10.1 for the correction"}, "notes": ["Charges from +1 to −1 were calculated, in a supercell of 48 atoms whose images lie 11.1 Å apart. There, at one mean-value k-point, away from Γ, VASP relaxed eleven defect structures with PBEsol, and then, with r²SCAN+rVV10, the best at each charge that the defect held. A relaxation stops, often at its first step in the second functional, once it is predicted to gain under 4 meV more in the first or 8 meV in the second, and that gain is counted. One that runs out of steps may have up to 50 meV left. The size correction (after Kumagai and Oba) uses a static permittivity of 9.7 to 11.2 by axis.", "Only the nearest neighbours are listed, so longer bonds may be left out.", "The remaining notes are on the crystal's structure and ground state.", "r²SCAN+rVV10 puts Cu's and Ag's filled d levels too high, so such a compound's gap is typically 0.6 to 1.1 eV too narrow, and can close."], "caution": "Some of these results are doubtful; see the notes after them.", "values": {"host_band_gap_eV": 1.21, "stable_charges": [1, 0], "transition_levels": [{"charges": "+1/0", "above_valence_band_eV": 1.19, "below_conduction_band_eV": 0.02, "kind": "shallow donor"}], "formation_energy_with_fermi_level_at_valence_band_top_eV": {"+1": 0.57, "0": 1.76, "-1": 3.38}, "formation_energy_with_fermi_level_in_mid_gap_eV": 1.17, "growth_for_these_energies": {"favours_the_defect": "most", "chemical_potentials_from_elements_at_0_K_eV": {"F": -4.12, "Te": -0.24}, "in_equilibrium_with": ["the phases into which the crystal would decompose, in its place", "elemental Ag", "solid Ag₂Te from the Materials Project", "solid SiSe₂ (structure by analogy)", "solid SiF₄ from the Materials Project", "solid Ag₈SiSe₆ from Alexandria"]}}, "structure": {"cell": {"a": 8.453, "b": 8.272, "c": 7.328, "beta": 124.04}, "sites": [["Ag", "4b", 0, 0.2284, 0], ["Cd", "2a", 0.4725, 0, 0.4823], ["Si", "2a", 0.965, 0, 0.4795], ["Te", "2a", 0.3234, 0, 0.7419], ["Se", "2a", 0.8543, 0, 0.7006], ["Se", "4b", 0.3675, 0.2787, 0.2518]], "relaxed_in": "r²SCAN+rVV10", "starting_structure": "a calculated one from the Open Quantum Materials Database"}, "ground_state": {"method": "r²SCAN+rVV10", "program": "our DFT code", "energy_above_hull_meV_per_atom": 62, "magnetic_order": "none"}, "notes_on_the_results": {"notes": ["Aligned by the mean electrostatic potential, HSE06's valence-band top lies 0.34 eV below r²SCAN+rVV10's, and its conduction-band bottom 0.22 eV above r²SCAN+rVV10's, whose gap is 0.65 eV with the supercell's settings. These values leave out spin–orbit coupling, which hardly changes the ground state's gap. Unless it is said below, a deep level stays put while those edges move, so its depth changes by that edge's shift.", "The level (+1/0) is shallow: no deeper state of its electron was found by a search that began in PBEsol, and a hydrogen-like model with a calculated band mass of 0.13 free-electron masses binds it by roughly 0.016 eV. No negative state was found to be stable in the gap (though the crossing (+1/−1) lies only 0.20 eV inside the conduction band).", "At a charge of +1, it has 1 Si at 1.61 Å, where Te had 1 Si at 2.52 Å, 2 Ag at 2.77 Å and 1 Cd at 2.81 Å (of which 2 Ag are now 4.08 Å away and 1 Cd is now 3.73 Å away), and lies 1.1 Å off the site.", "At a charge of −1 it or the atoms near it can rearrange, but the best such structure that was found misses being stable by 0.41 eV where it comes nearest: it has 1 Si at 1.68 Å and 1 Cd at 3.00 Å, where Te had 1 Si at 2.52 Å, 2 Ag at 2.77 Å and 1 Cd at 2.81 Å (of which 2 Ag are now 3.54 to 3.57 Å away), and lies 1.0 Å off the site, and one Cd atom has moved 1.3 Å off its site.", "These energies put the crystal 62 meV per atom above its competing phases of other formulas, so it is taken as level with them, which narrows the chemical potentials' range or fixes them.", "F₂ is taken as no richer than at 1000 K and 1 bar, and all else is at 0 K. No growth is in equilibrium with so unstable a crystal. Its own atoms' chemical potentials are on average 0.06 eV higher than those that are used, and one element's may be many times that, which would shift the formation energies, but not the levels."], "on_the_method": {"known_error": "Twenty donors' levels were 0.15 eV from measured ones on average, but the seven deeper than 0.1 eV were 0.4 off and the worst 1.4; formation energies were 0.5 eV off for Schottky and Frenkel pairs, nearly all in halides, and a like calculation of neutral oxygen vacancies was 0.8 eV off."}}, "run_times": {"this_property": ["Our DFT code, r²SCAN single point, 2 runs (8 atoms): 11 s (45 k-points) and 22 s (180 k-points) on 4 vCPUs (AMD EPYC).", "Our DFT code, r²SCAN single point with band energies (8 atoms, 120 k-points, bands at 195 k-points): 22 s on 16 vCPUs (AMD EPYC).", "Our DFT code, r²SCAN single point with band energies, 2 runs (8 atoms, 120 k-points, bands at 15 k-points): 28 to 32 s each on 4 vCPUs (Intel Xeon).", "Our DFT code, HSE06 single point with band energies (8 atoms, 75 k-points, bands at 1 k-point): 80 s on 16 vCPUs (AMD EPYC).", "Our DFT code, r²SCAN single point with band energies (8 atoms, 100 k-points, bands at 4 k-points): 17 s on 4 vCPUs (AMD EPYC).", "Our DFT code, r²SCAN DFPT Γ-point phonons, permittivity and Born charges with their ground state (8 atoms, 180 k-points, further k-points of its own for the field's response): 2.6 min on 16 vCPUs (AMD EPYC).", "pydefect, finite-size charge corrections, 10 runs: 2 to 3 s each on 4 vCPUs, summing to 27 s.", "Its runs, timed or not, include those on the perfect crystal, and any on an element, but not those behind its hull of competing phases."]}}